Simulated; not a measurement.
{"formula": "AuAsF6", "space_group": "F-43m", "property": "Bader charges", "method": {"name": "r²SCAN, with Bader's analysis of the density", "program": "our DFT code", "known_error": "In our tests on over 100 crystals, our DFT code's and VASP's mean charges of an element differed by 0.01 e in the median, and by about 0.3 e at most, in perchlorates, where our DFT code's match a calculation with all the electrons."}, "notes": ["A Bader charge is not an oxidation state: in a salt it's usually smaller, and in an alloy it also counts how the atoms share the space.", "Our own script averages the atoms' charges, and gives any maximum of the density on a bond between two like atoms of a non-metal or metalloid to those atoms.", "The values leave out spin–orbit coupling.", "The remaining notes are on the crystal's structure and ground state.", "In our tests on compounds of Rh, Ir, Pd, Pt or Au with oxygen or a halogen, the gap in r²SCAN was typically 30 to 50% narrower than HSE06's, which may itself be too wide.", "With spin–orbit coupling a gap in r²SCAN is usually too narrow, so it needn't be nearer the real one than the gap without."], "values": {"mean_charges_e": {"Au": 0.81, "As": 3.24, "F": -0.68}, "mean_basin_volumes_Å3": {"Au": 21.7, "As": 5.0, "F": 14.2}}, "structure": {"cell": {"a": 7.82}, "sites": [["Au", "4a", 0, 0, 0], ["As", "4c", 0.25, 0.25, 0.25], ["F", "24g", 0.0271, 0.25, 0.25]], "relaxed_in": "r²SCAN", "starting_structure": "a calculated one from the Open Quantum Materials Database"}, "ground_state": {"method": "r²SCAN", "program": "our DFT code", "energy_above_hull_meV_per_atom": 83, "magnetic_order": "none"}, "notes_on_the_results": {"notes": ["The basins leave out 6% of the cell, where the density is under 0.001 electrons per bohr³."]}, "run_times": {"this_property": ["Our DFT code, r²SCAN single point with Bader charges (8 atoms, 7×7×7 k-mesh): 8 s on 4 vCPUs (Intel Xeon)."]}}